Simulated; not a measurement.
{"formula": "CoHfF6", "space_group": "R-3m", "property": "surface energy and band edges", "of": {"face": "(1 2 -3 2)", "termination": "F (out of CoHfF4), with half a plane of F at 0.90 Å, CoHfF3 (out of CoHfF4) at 1.80 Å and 2 F at 2.70 Å beneath it as cut"}, "method": {"name": "r²SCAN+U (U = 2.3 eV on Co) on a slab", "program": "dft"}, "notes": ["The cut isn't flat, but goes round some atoms.", "The cut breaks 8.3 Co–F (2.03 Å) bonds per nm², for the two new faces together.", "The slab is bare and stoichiometric. A learned potential (PET-OMat) chose its cut and starting positions, from which r²SCAN+U relaxed it.", "The values leave out spin–orbit coupling.", "The remaining notes are on the crystal's structure and ground state.", "In our tests on five chlorides and bromides, the gap in r²SCAN with a U was up to 1.5 eV too narrow. We have tested no fluoride, whose gap may be several eV too narrow.", "r²SCAN+U can choose the wrong magnetic order, or give one to a crystal that really has none.", "With a U, an order of the d orbitals can distort a crystal far more than it really does."], "caution": "Some of these results are doubtful; see the notes after them.", "values": {"surface_energy_J_per_m2": null, "ionisation_energy_eV": null, "electron_affinity_eV": null}, "structure": {"cell": {"a": 5.731, "c": 13.81}, "sites": [["Co", "3a", 0, 0, 0], ["Hf", "3b", 0, 0, 0.5], ["F", "18h", 0.1645, 0.8355, 0.5835]], "relaxed_in": "r²SCAN+U (U = 2.3 eV on Co)", "starting_structure": "a calculated one, made by putting other elements into a structure from the Materials Project or the Crystallography Open Database and relaxing it with the learned potential PET-OMat", "slab": {"atoms": 96, "thickness_A": 10.9, "surface_cell": {"a": 9.89, "b": 14.95, "gamma": 78.0}}}, "ground_state": {"method": "r²SCAN+U", "program": "dft", "energy_above_hull_meV_per_atom": 19, "magnetic_order": "antiferromagnetic"}, "notes_on_the_results": {"notes": ["More than 3.5 Å below the face, neighbouring atoms move 0.5 Å against each other as the slab relaxes, so it may no longer be a piece of this crystal. So its figures are unreliable, and none is given as a value.", "In the slab, the orbitals that have a U started from the crystal's own filling. The free atoms were slightly shaken. Some or all of the outer Co ions ended in another filling than the crystal's. The outer ions' other fillings weren't searched, and one may lie lower.", "The remaining notes are on the crystal's structure and ground state.", "The crystal's relaxation began in space group Fm-3m with 8 atoms in the primitive cell, and didn't keep that symmetry."], "on_the_method": {"known_error": "None applies, since it gives no value."}}, "run_times": {"this_property": ["The learned potential PET-OMat, first guess at the structure, which DFT may not use (16 atoms): 10 s on 4 vCPUs (AMD EPYC).", "The learned potential PET-OMat, screening and relaxations of candidate slabs, 3 runs (at most 96 atoms): from 3.9 min (1 face) to 16 min (13 faces) on 16 vCPUs (AMD EPYC), summing to 24 min.", "r²SCAN+U relaxation in a fixed cell, 7 runs (spin-polarised): from 33 s (16 atoms, 84 k-points, 5 steps) to 41 min (96 atoms, 4 k-points, cell with vacuum, 11 steps) on 16 vCPUs, summing to 88 min.", "r²SCAN+U single point (16 atoms, 48 k-points, spin-polarised): 51 s on 4 vCPUs (Intel Xeon).", "r²SCAN+U single point, 7 runs (spin-polarised): from 13 s (16 atoms, 84 k-points) to 2.9 min (80 atoms, 8 k-points, cell with vacuum) on 16 vCPUs, summing to 9.9 min.", "r²SCAN+U single point with band energies (80 atoms, 8 k-points, bands at 22 k-points, spin-polarised, cell with vacuum): 7.9 min on 16 vCPUs (Intel Xeon).", "r²SCAN+U single point with band energies, 2 runs (16 atoms, bands at 1 k-point, spin-polarised): 28 s (30 k-points) and 30 s (24 k-points) on 4 vCPUs.", "HSE06 single point with band energies (16 atoms, 24 k-points, bands at 4 k-points, spin-polarised): 79 s on 16 vCPUs (AMD EPYC).", "HSE06 single point, unfinished (48 atoms, 6 k-points, spin-polarised, cell with vacuum): 20 h on 16 vCPUs (AMD EPYC).", "Together these used 355 vCPU-hours.", "These runs were for 3 cuts of its faces together."]}}